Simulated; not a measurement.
{"formula": "ZrTaNb2", "space_group": "Fm-3m", "property": "Bader charges", "method": {"name": "r²SCAN, with Bader's analysis of the density", "program": "our DFT code", "known_error": "In our tests on over 100 crystals, our DFT code's and VASP's mean charges of an element differed by 0.01 e in the median, and by about 0.3 e at most, in perchlorates, where our DFT code's match a calculation with all the electrons."}, "notes": ["A Bader charge is not an oxidation state: in a salt it's usually smaller, and in an alloy it also counts how the atoms share the space.", "Our own script averages the atoms' charges, and gives any maximum of the density on a bond between two like atoms of a non-metal or metalloid to those atoms.", "Electrons between the atoms, as in an electride, count as an atom's unless the density has a maximum there.", "The values leave out spin–orbit coupling."], "values": {"mean_charges_e": {"Zr": 0.88, "Ta": -0.46, "Nb": -0.21}, "mean_basin_volumes_Å3": {"Zr": 15.7, "Ta": 21.3, "Nb": 19.6}}, "structure": {"cell": {"a": 6.728}, "sites": [["Zr", "4a", 0, 0, 0], ["Ta", "4b", 0.5, 0.5, 0.5], ["Nb", "8c", 0.25, 0.25, 0.25]], "relaxed_in": "r²SCAN", "starting_structure": "a calculated one from the Alexandria database"}, "ground_state": {"method": "r²SCAN", "program": "our DFT code", "energy_above_hull_meV_per_atom": 96, "magnetic_order": "none"}, "run_times": {"this_property": ["Our DFT code, r²SCAN single point with Bader charges (4 atoms, 14×14×14 k-mesh): 30 s on 4 vCPUs (Intel Xeon)."]}}